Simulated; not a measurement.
{"formula": "Sr3Pt2Al9", "space_group": "Immm", "property": "Bader charges", "method": {"name": "r²SCAN, with Bader's analysis of the density", "program": "our DFT code", "known_error": "In our tests on over 100 crystals, our DFT code's and VASP's mean charges of an element differed by 0.01 e in the median, and by about 0.3 e at most, in perchlorates, where our DFT code's match a calculation with all the electrons."}, "notes": ["Sites are numbered by element in the order of the structure's list, and are given only where an element's atoms differ by 0.05 e or more.", "A Bader charge is not an oxidation state: in a salt it's usually smaller, and in an alloy it also counts how the atoms share the space.", "Our own script averages the atoms' charges, and gives any maximum of the density on a bond between two like atoms of a non-metal or metalloid to those atoms.", "Electrons between the atoms, as in an electride, count as an atom's unless the density has a maximum there.", "The values leave out spin–orbit coupling."], "structure": {"cell": {"a": 4.402, "b": 10.526, "c": 12.777}, "sites": [["Sr", "2a", 0, 0, 0], ["Sr", "4i", 0, 0, 0.3141], ["Pt", "4h", 0, 0.2323, 0.5], ["Al", "2d", 0.5, 0, 0.5], ["Al", "8l", 0, 0.2845, 0.1129], ["Al", "8l", 0, 0.349, 0.3266]], "relaxed_in": "r²SCAN", "starting_structure": "a calculated one from the Alexandria database"}, "values": {"mean_charges_e": {"Sr": 1.29, "Pt": -3.8, "Al": 0.41}, "charges_of_unlike_sites_e": {"Sr1": 1.34, "Sr2": 1.27, "Al1": -0.28, "Al2": 0.76, "Al3": 0.24}, "mean_basin_volumes_Å3": {"Sr": 18.8, "Pt": 38.7, "Al": 18.0}}, "ground_state": {"method": "r²SCAN", "program": "our DFT code", "energy_above_hull_meV_per_atom": 122, "magnetic_order": "none"}, "run_times": {"this_property": ["Our DFT code, r²SCAN single point with Bader charges (14 atoms, 288 k-points): 23 s on 16 vCPUs (Intel Xeon)."]}}